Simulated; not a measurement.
{"formula": "La4ZnSi3", "space_group": "Pmm2", "property": "altermagnetism and spin splitting", "method": {"name": "r²SCAN", "program": "dft", "known_error": "Its classing of a given order agreed with a second analysis for all 137 antiferromagnets in our tests, so it is as sure as the calculated order and structure."}, "notes": ["The remaining notes are on the crystal's structure and ground state.", "r²SCAN can give a metal moments that are too large, or that the real one lacks, and can choose the wrong order."], "caution": "The crystal's structure or ground state is in some doubt; see the notes after the results.", "structure": {"cell": {"a": 4.088, "b": 4.508, "c": 11.492}, "sites": [["La", "1a", 0, 0, 0], ["La", "1b", 0, 0.5, 0.4945], ["La", "1c", 0.5, 0, 0.2822], ["La", "1d", 0.5, 0.5, 0.7835], ["Zn", "1a", 0, 0, 0.7007], ["Si", "1b", 0, 0.5, 0.2056], ["Si", "1c", 0.5, 0, 0.5717], ["Si", "1d", 0.5, 0.5, 0.0766]], "relaxed_in": "r²SCAN", "starting_structure": "a calculated one from the Alexandria database"}, "values": {"is_altermagnet": false, "largest_spin_moment_within_a_sphere_μB": 0.18}, "ground_state": {"method": "r²SCAN", "program": "dft", "energy_above_hull_meV_per_atom": 34, "magnetic_order": "antiferromagnetic", "kind_of_order_is_decided_in_this_method": false}, "notes_on_the_results": {"notes": ["In the calculated order, spins are opposed in all of the La1–La3 pairs at 3.83 Å and in none of the La2–La3 pairs at 3.90 Å. An element's sites are numbered as they come in the structure. The real crystal's pattern can be another.", "It isn't an altermagnet, since a translation takes one spin's atoms to the other's, which makes the two spins' bands the same at every k-point. None of the orders that were searched is one.", "The remaining notes are on the crystal's structure and ground state.", "The magnetic order is undecided, since the lowest states are too close to rank with confidence."]}}